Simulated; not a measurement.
{"formula": "Ba2PdPH", "space_group": "P2_1/m", "property": "band gap", "method": {"name": "HSE06, without phonons or spin–orbit coupling, but for the values that name the coupling", "program": "dft", "known_error": "In our tests on nine compounds of Pd, Pt or Ir without moments, none an oxide, fluoride or chloride, HSE06 missed the measured gap by 0.3 eV on average, either way."}, "notes": ["HSE06's band edges were sought on its k-mesh, at points where the ground state's bands lie at or near their edges, and where its own levels pointed to a narrower gap. So a place that symmetry doesn't fix is usually taken from those bands, and is only rough.", "Coordinates of k are in the reciprocal axes of the conventional cell."], "structure": {"cell": {"a": 6.776, "b": 4.454, "c": 8.716, "beta": 108.14}, "sites": [["Ba", "2e", 0.223, 0.25, 0.4169], ["Ba", "2e", 0.2485, 0.25, 0.9519], ["Pd", "2e", 0.5594, 0.25, 0.7611], ["P", "2e", 0.6444, 0.25, 0.291], ["H", "2e", 0.8305, 0.25, 0.8381]], "relaxed_in": "r²SCAN+rVV10", "starting_structure": "a calculated one from the Alexandria database"}, "values": {"band_gap_eV": 0.74, "gap_type": "indirect", "valence_top_at": "Γ", "conduction_bottom_at": "near k = (0.21, 0, −0.51)", "least_direct_gap_eV": 1.1, "least_direct_gap_at": "near k = (0.13, 0, −0.35)", "band_gap_with_spin_orbit_eV": 0.74}, "ground_state": {"method": "r²SCAN+rVV10", "program": "dft", "energy_above_hull_meV_per_atom": 33, "band_gap_eV": 0.35, "magnetic_order": "none"}, "notes_on_the_results": {"notes": ["Spin–orbit coupling doesn't change the gap in r²SCAN on this structure, and so is taken not to change HSE06's."]}, "run_times": {"this_property": ["HSE06 single point with band energies (10 atoms, 72 k-points, bands at 8 k-points): 33 s on 16 vCPUs (Intel Xeon).", "HSE06 single point (10 atoms, 72 k-points): 28 s on 16 vCPUs (Intel Xeon).", "r²SCAN single point, 2 runs (10 atoms): 12 s (36 k-points) and 17 s (144 k-points) on 4 vCPUs (Intel Xeon).", "r²SCAN single point with band energies (10 atoms, 96 k-points, bands at 165 k-points): 24 s on 16 vCPUs (Intel Xeon).", "r²SCAN single point with band energies, 2 runs (10 atoms, 96 k-points): 21 s (bands at 20 k-points) and 34 s (bands at 44 k-points) on 4 vCPUs (Intel Xeon).", "r²SCAN+SOC single point with band energies (10 atoms, 60 k-points, with a search for the band edges over many further k-points): 25 s on 16 vCPUs (Intel Xeon).", "Together these used 35 vCPU-minutes.", "Of these, the runs added for a study of the band edges with spin–orbit coupling (methods run: r²SCAN, r²SCAN+SOC) used 19 vCPU-minutes.", "A calculation may also rest on runs that weren't added for it."]}}